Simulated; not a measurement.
{"material": "amorphous SiO₂/largely crystalline HfO₂ with an oxide layer of 75% Mg and 25% Y", "family": "dipole layers between amorphous silica and largely crystalline hafnia", "design": {"dopant": "Mg", "codopant": "Y", "share": 25}, "added_cations_1e14_per_cm2": {"Mg": 5.44, "Y": 1.81}, "method": "Learned potentials made this structure. NEP89 quenched the two films, and PET-MAD relaxed them, and then, with every mass set to 25 u, melted the middle of the stack at 5000 K, held it at 3200 K for 4.5 ps, cooled it to 1400 K in 9 ps and then to 100 K, and relaxed it. r²SCAN at 500 eV (PAW, Γ point, dipole correction) then relaxed it for up to 12 steps, towards 0.12 eV/Å. Atoms tagged 0 stayed where the potentials put them, and those tagged 2 moved as one body. The undoped stacks' and crystalline oxides' values were calculated beforehand in the DFT code, with the same PAW files. A threshold shift is the vacuum step of a blank, which is the same stack with a layer of HfO₂, less this stack's.", "check_against_measurements": "This method missed its check: for six elements, differences between mean shifts were 0.32 V off, where 0.25 was allowed and predicting no change gives 0.44. That supports a large change's direction, and not its size. The other quantities are unchecked. Measured with Y alone, in other stacks: −0.14 V for 0.1 nm of its oxide, and −0.22 V for 0.7 nm (Zheng et al., IEEE Transactions on Electron Devices, 2022).", "limits": "There is no silicon channel, gate metal or fixed charge, and the layer was put at the interface by hand. The potentials have no explicit long-range electrostatics. PET-MAD's energies favour large dipoles more than r²SCAN's do, so it probably exaggerates differences between layers. The slab's free faces can set its gap. The melt's height is fixed by an assumed volume for each oxide, which the added thickness mostly repeats.", "note": "This is one small glass. Its step scatters from glass to glass by 0.6 to 1.2 V, depending on the layer, so only the mean of many is a prediction. A state's shares are as the DFT code divides it among the atoms, and another division would give other shares.", "zero_of_the_shifts": "The blank only adds HfO₂ to HfO₂, which should shift nothing, yet its vacuum step lies 0.26 ± 0.05 V from that of the stack with no layer, for an unknown cause. So the zero of these shifts is unsure by about that much, and those from the blank were mostly more negative than the measured ones.", "threshold_shift_of_all_cells_V": {"mean": -0.3, "standard_error": 0.068, "cells": 128, "mean_from_the_stack_with_no_layer": -0.035}, "r2SCAN": {"vacuum_step_hafnia_less_silica_eV": -0.227, "slab_gap_eV": 3.933, "highest_filled_state_shares": {"Si": 0.0, "O": 0.96, "Hf": 0.04, "Mg": 0.0, "Y": 0.0}, "lowest_empty_state_shares": {"Si": 0.03, "O": 0.57, "Hf": 0.31, "Mg": 0.06, "Y": 0.03}, "threshold_shift_V": -0.624, "largest_force_left_eV_per_angstrom": 0.118, "dopants": {"Mg": {"effective_coordination_number": 3.94, "oxygen_bond_angstrom": 2.001, "share_of_its_oxygens_on_Si": 0.22, "share_of_its_oxygens_on_Hf": 0.87}, "Y": {"effective_coordination_number": 4.94, "oxygen_bond_angstrom": 2.239, "share_of_its_oxygens_on_Si": 0.27, "share_of_its_oxygens_on_Hf": 0.82}}, "Si_O_Si_bridges": 43, "oxygens_on_one_Si": 10, "O_O_bonds": 0}, "structure_from_the_learned_potentials": {"cell_angstrom": [10.5, 10.5, 28.0], "elements": "Si O Si O O O O O O Si O O O O Si Si O Si O Si O O O O Si O Si Si O O Si O O Si Si Si O O O Si O Si O O O Si Si Si Si O O O O O O O O O O O Si Si O O Si O O Si O O O O O O O Hf Hf O O Hf O O O Hf O O Hf O Hf O O Hf O Hf O O Hf Hf O O Hf O O Hf O O O O Hf Hf Hf O O O O O Hf O Hf O O O O O O O O Hf Hf O O O Hf Hf Hf O O O O O O Hf Hf O O Mg O O Mg O O O Mg Mg O Y Mg O O Y Mg", "tags": "00010100001101010001111001111001111101100101001000011001000111011110001111212111112121212121211111221211212122221112212222211211122122121222122211111111111111111", "positions_angstrom": [[9.522, 5.212, 6.251], [1.116, 10.161, 7.462], [8.882, 2.516, 6.245], [2.183, 9.669, 11.296], [2.77, 6.05, 5.419], [8.289, 2.89, 12.281], [8.828, 3.955, 5.468], [6.67, 3.954, 8.817], [2.35, 8.626, 5.537], [1.227, 9.735, 5.872], [0.154, 7.418, 12.865], [9.177, 5.357, 12.302], [7.623, 1.512, 5.978], [4.049, 8.232, 9.902], [9.323, 7.994, 6.191], [3.348, 4.369, 8.973], [2.025, 3.406, 5.156], [4.542, 7.228, 8.702], [2.175, 1.933, 7.207], [3.0, 0.517, 10.914], [8.292, 0.85, 10.609], [0.703, 1.781, 9.377], [2.269, 1.917, 11.483], [5.944, 7.46, 7.883], [6.15, 8.318, 6.503], [5.751, 8.748, 12.423], [9.451, 6.895, 11.891], [10.353, 8.015, 9.247], [2.937, 0.53, 9.284], [8.635, 5.38, 7.619], [1.447, 2.0, 5.75], [7.186, 9.022, 10.12], [6.223, 2.329, 10.763], [4.364, 5.273, 14.601], [9.25, 3.954, 11.562], [1.266, 2.807, 10.512], [1.71, 0.561, 5.029], [4.266, 3.104, 9.308], [6.178, 6.663, 10.919], [3.375, 7.465, 5.987], [9.518, 6.581, 5.409], [7.374, 1.66, 11.692], [7.717, 8.217, 6.083], [4.151, 5.738, 9.421], [3.365, 7.484, 7.613], [2.111, 4.739, 6.133], [2.565, 8.238, 10.638], [8.258, 4.146, 8.594], [6.875, 0.624, 7.144], [3.033, 4.495, 7.428], [9.944, 7.774, 7.697], [6.801, 0.893, 12.951], [0.269, 3.362, 11.64], [5.924, 9.937, 6.596], [8.842, 2.826, 7.842], [9.791, 9.467, 9.687], [4.935, 7.755, 5.532], [0.576, 4.932, 6.631], [10.242, 9.147, 5.503], [1.446, 7.912, 9.514], [8.292, 10.081, 9.6], [5.811, 2.668, 9.258], [5.98, 1.523, 8.136], [9.736, 6.926, 10.289], [6.78, 8.054, 11.414], [8.982, 4.182, 10.006], [8.97, 10.184, 14.417], [1.67, 0.915, 8.36], [10.326, 1.927, 5.873], [8.086, 10.448, 7.989], [2.02, 4.106, 9.878], [2.718, 7.13, 11.815], [10.395, 5.746, 17.257], [8.476, 6.007, 19.275], [1.401, 4.658, 22.966], [3.848, 8.847, 15.735], [8.406, 6.103, 21.436], [8.523, 2.955, 15.612], [10.359, 8.265, 18.066], [8.723, 7.271, 17.534], [4.295, 1.694, 14.389], [5.944, 5.312, 14.33], [6.649, 2.267, 20.96], [10.142, 4.542, 18.932], [1.394, 2.215, 22.904], [9.248, 0.557, 16.825], [3.15, 3.51, 22.543], [1.462, 0.621, 19.25], [6.651, 3.517, 22.547], [3.595, 2.321, 17.966], [4.904, 9.909, 22.963], [4.784, 2.11, 16.365], [10.148, 7.51, 20.945], [3.239, 0.202, 18.433], [8.204, 3.516, 19.046], [1.367, 5.038, 14.488], [1.936, 6.783, 13.779], [5.082, 10.384, 13.332], [6.654, 10.237, 21.15], [8.407, 9.915, 22.961], [6.695, 4.834, 18.789], [3.154, 4.981, 21.151], [1.503, 4.944, 19.346], [8.132, 2.118, 17.58], [10.151, 10.236, 21.139], [4.412, 0.54, 11.577], [3.149, 2.26, 20.955], [10.236, 3.125, 17.526], [4.904, 0.852, 21.441], [10.154, 8.764, 22.529], [1.402, 0.849, 21.428], [10.143, 2.264, 20.949], [0.72, 2.507, 14.783], [3.887, 0.261, 16.523], [7.587, 8.906, 17.864], [8.402, 2.222, 22.912], [4.904, 6.1, 21.439], [5.766, 9.327, 15.202], [3.155, 8.762, 22.533], [6.664, 7.515, 20.954], [3.158, 7.509, 20.95], [3.156, 10.233, 21.142], [4.898, 4.661, 22.971], [2.856, 8.751, 17.58], [7.095, 5.937, 17.103], [1.404, 7.467, 22.898], [4.943, 0.263, 19.345], [10.42, 4.191, 15.718], [7.326, 4.681, 15.549], [8.414, 7.471, 22.911], [6.653, 4.988, 21.157], [8.248, 0.784, 19.267], [8.402, 0.856, 21.434], [1.403, 6.095, 21.432], [7.65, 9.775, 15.884], [4.897, 2.218, 22.916], [8.584, 7.964, 15.689], [4.909, 7.468, 22.909], [8.403, 4.666, 22.968], [10.153, 4.982, 21.147], [4.852, 5.125, 19.305], [6.659, 8.765, 22.539], [10.149, 3.511, 22.539], [1.405, 9.909, 22.954], [1.27, 7.902, 15.265], [9.686, 1.346, 15.003], [3.333, 9.43, 14.0], [8.202, 7.842, 12.247], [9.944, 8.492, 14.405], [6.379, 3.486, 17.134], [3.932, 3.997, 15.514], [3.743, 6.727, 15.088], [3.231, 3.869, 19.328], [6.687, 10.038, 19.135], [6.583, 0.988, 16.742], [10.093, 10.234, 18.713], [1.353, 7.45, 17.216], [9.023, 5.372, 14.998], [3.656, 5.06, 13.115], [2.576, 3.009, 13.818], [4.464, 6.143, 11.557]]}, "structure_after_r2SCAN": {"cell_angstrom": [10.5, 10.5, 28.0], "elements": "Si O Si O O O O O O Si O O O O Si Si O Si O Si O O O O Si O Si Si O O Si O O Si Si Si O O O Si O Si O O O Si Si Si Si O O O O O O O O O O O Si Si O O Si O O Si O O O O O O O Hf Hf O O Hf O O O Hf O O Hf O Hf O O Hf O Hf O O Hf Hf O O Hf O O Hf O O O O Hf Hf Hf O O O O O Hf O Hf O O O O O O O O Hf Hf O O O Hf Hf Hf O O O O O O Hf Hf O O Mg O O Mg O O O Mg Mg O Y Mg O O Y Mg", "tags": "00010100001101010001111001111001111101100101001000011001000111011110001111212111112121212121211111221211212122221112212222211211122122121222122211111111111111111", "positions_angstrom": [[9.522, 5.212, 6.251], [1.116, 10.161, 7.462], [8.882, 2.516, 6.245], [2.223, 9.651, 11.302], [2.77, 6.05, 5.419], [8.296, 2.91, 12.267], [8.828, 3.955, 5.468], [6.67, 3.954, 8.817], [2.35, 8.626, 5.537], [1.227, 9.735, 5.872], [0.315, 7.326, 12.783], [9.202, 5.353, 12.258], [7.623, 1.512, 5.978], [4.089, 8.263, 9.874], [9.323, 7.994, 6.191], [3.358, 4.37, 8.976], [2.025, 3.406, 5.156], [4.542, 7.228, 8.702], [2.175, 1.933, 7.207], [3.047, 0.489, 10.891], [8.398, 0.92, 10.527], [0.716, 1.777, 9.377], [2.332, 1.9, 11.454], [5.944, 7.46, 7.883], [6.15, 8.318, 6.503], [5.78, 8.603, 12.31], [9.551, 6.874, 11.858], [10.402, 8.016, 9.235], [2.945, 0.512, 9.265], [8.635, 5.38, 7.619], [1.447, 2.0, 5.75], [7.264, 9.068, 10.1], [6.253, 2.301, 10.757], [4.661, 5.22, 14.458], [9.278, 3.948, 11.538], [1.295, 2.788, 10.515], [1.71, 0.561, 5.029], [4.281, 3.109, 9.309], [6.336, 6.636, 10.729], [3.375, 7.465, 5.987], [9.518, 6.581, 5.409], [7.454, 1.65, 11.642], [7.717, 8.217, 6.083], [4.16, 5.742, 9.409], [3.365, 7.484, 7.613], [2.111, 4.739, 6.133], [2.618, 8.228, 10.626], [8.258, 4.146, 8.594], [6.875, 0.624, 7.144], [3.033, 4.495, 7.428], [9.944, 7.774, 7.697], [6.954, 0.765, 12.85], [0.28, 3.325, 11.626], [5.924, 9.937, 6.596], [8.842, 2.826, 7.842], [9.865, 9.481, 9.665], [4.935, 7.755, 5.532], [0.576, 4.932, 6.631], [10.242, 9.147, 5.503], [1.496, 7.914, 9.501], [8.372, 10.11, 9.579], [5.823, 2.662, 9.263], [5.98, 1.523, 8.136], [9.802, 6.907, 10.249], [6.898, 8.012, 11.32], [9.01, 4.17, 9.984], [9.223, 10.125, 14.243], [1.67, 0.915, 8.36], [10.326, 1.927, 5.873], [8.086, 10.448, 7.989], [2.034, 4.093, 9.878], [2.851, 7.095, 11.759], [10.659, 5.639, 17.098], [8.754, 5.948, 19.094], [1.689, 4.636, 22.779], [4.126, 8.757, 15.668], [8.694, 6.081, 21.249], [8.837, 2.85, 15.454], [10.631, 8.164, 17.893], [9.002, 7.175, 17.344], [4.552, 1.605, 14.281], [6.234, 5.273, 14.14], [6.937, 2.245, 20.773], [10.429, 4.462, 18.789], [1.682, 2.192, 22.716], [9.545, 0.451, 16.663], [3.438, 3.488, 22.355], [1.719, 0.569, 19.077], [6.939, 3.495, 22.359], [3.862, 2.263, 17.806], [5.192, 9.887, 22.776], [5.084, 2.027, 16.252], [10.436, 7.488, 20.758], [3.51, 0.142, 18.308], [8.49, 3.45, 18.875], [1.642, 4.924, 14.382], [2.153, 6.689, 13.713], [5.22, 10.289, 13.242], [6.942, 10.215, 20.962], [8.695, 9.893, 22.773], [6.985, 4.763, 18.615], [3.442, 4.959, 20.964], [1.794, 4.952, 19.131], [8.442, 2.035, 17.432], [10.438, 10.214, 20.952], [4.474, 0.481, 11.518], [3.437, 2.238, 20.768], [10.527, 3.018, 17.402], [5.192, 0.83, 21.253], [10.442, 8.742, 22.342], [1.69, 0.826, 21.241], [10.431, 2.242, 20.762], [1.04, 2.393, 14.684], [4.188, 0.172, 16.417], [7.87, 8.821, 17.705], [8.69, 2.2, 22.725], [5.192, 6.078, 21.252], [6.011, 9.25, 15.054], [3.443, 8.74, 22.346], [6.952, 7.493, 20.767], [3.446, 7.486, 20.763], [3.444, 10.211, 20.955], [5.186, 4.639, 22.784], [3.124, 8.663, 17.482], [7.396, 5.826, 16.909], [1.691, 7.445, 22.711], [5.24, 0.243, 19.16], [10.688, 4.076, 15.597], [7.6, 4.568, 15.361], [8.702, 7.449, 22.724], [6.941, 4.966, 20.97], [8.541, 0.714, 19.092], [8.69, 0.834, 21.247], [1.691, 6.073, 21.245], [7.916, 9.698, 15.726], [5.185, 2.196, 22.729], [8.842, 7.894, 15.514], [5.197, 7.446, 22.722], [8.691, 4.643, 22.78], [10.441, 4.96, 20.959], [5.138, 5.074, 19.094], [6.947, 8.743, 22.352], [10.437, 3.489, 22.351], [1.693, 9.887, 22.766], [1.497, 7.783, 15.187], [10.004, 1.241, 14.873], [3.511, 9.354, 13.965], [8.306, 7.839, 12.178], [10.247, 8.461, 14.321], [6.674, 3.388, 16.967], [4.268, 3.934, 15.372], [4.003, 6.65, 14.959], [3.511, 3.844, 19.155], [6.971, 9.986, 18.956], [6.882, 0.896, 16.599], [10.38, 10.122, 18.557], [1.646, 7.309, 17.15], [9.302, 5.275, 14.875], [3.909, 5.011, 12.994], [2.866, 2.943, 13.735], [4.657, 6.186, 11.521]]}, "run_times": ["melt and quench of 2 cells with the learned potential PET-MAD, 64 runs (161 atoms): 2,203 to 5,291 s each on 4 vCPUs (AMD EPYC, Intel Xeon).", "r²SCAN relaxation, 128 runs (161 atoms): 107 to 1,640 s each on 16 vCPUs (AMD EPYC, Intel Xeon).", "HSE06 single point, 4 runs (161 atoms): 355 to 599 s each on 16 vCPUs (AMD EPYC)."]}